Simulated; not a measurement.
{"formula": "Hf2ZrPt2", "space_group": "P4/mbm", "property": "relaxed structure and formation energy", "method": {"name": "r²SCAN", "program": "dft", "known_error": "On alloys and other crystals with few anions or none in our tests, it missed measured formation enthalpies by 0.05 eV per atom and volumes by 1.5% on average. Its competing phases and elements may have used any of our builds. Put on one zero, their energies agreed within 0.13 meV per atom in nine of ten, but about one magnetic run in fifty ended in another state."}, "notes": ["A learned potential took the relaxation's first steps, and DFT finished it. No distortion of lower symmetry was looked for, except any that an order of spins or orbitals brings, so the crystal may be unstable against one.", "The values with spin–orbit coupling rest on a further run, with no atom moved. All the others leave it out.", "The hull is built from a list of measured and predicted phases of these elements, in the same method. Most of those were relaxed by a learned potential and then loosely by DFT, which in a few left the potential's cell as it was.", "In our tests the cohesive energies of 22 transition metals missed by 0.4 eV per atom on average, and a compound carries its elements' errors in proportion.", "The states at the Fermi level are averaged over about 0.1 eV.", "The formation energy is relative to hcp Hf, ω-Zr (lower in r²SCAN than its usual form) and fcc Pt.", "Our list of phases has no other structure of this formula, so none was compared."], "values": {"formation_energy_eV_per_atom": -0.932, "energy_above_hull_meV_per_atom": 62, "cohesive_energy_eV_per_atom": 6.89, "band_gap_eV": 0.0, "states_at_fermi_level_per_eV_per_atom": 0.88, "unenhanced_sommerfeld_coefficient_mJ_per_K2_per_mol_of_atoms": 2.08, "density_g_per_cm3": 14.25, "volume_Å3_per_atom": 19.53, "magnetic_order": "none", "formation_energy_with_spin_orbit_eV_per_atom": -0.934, "band_gap_with_spin_orbit_eV": 0.0, "states_at_fermi_level_with_spin_orbit_per_eV_per_atom": 0.89, "dimensions_of_bonding": 3, "is_polar": false, "nearest_neighbours_Å": {"Hf–Pt": 2.75, "Zr–Pt": 2.99}, "neighbours": {"Hf": "6 Pt (2 at 2.75 and 4 at 2.83 Å), 4 Zr at 3.30 Å and 3 Hf (2 at 3.35 and 1 at 3.58 Å)", "Zr": "4 Pt at 2.99 Å, 8 Hf at 3.30 Å and 2 Zr at 3.35 Å", "Pt": "6 Hf (2 at 2.75 and 4 at 2.83 Å), 1 Pt at 2.84 Å and 2 Zr at 2.99 Å"}, "lowest_mixture_of_other_formulas": [{"formula": "HfZrPt", "space_group": "Pnma", "share_of_atoms": 0.6, "formation_energy_eV_per_atom": -0.842, "structure_is_by_analogy": true}, {"formula": "HfPt", "space_group": "Cmcm", "share_of_atoms": 0.4, "formation_energy_eV_per_atom": -1.221, "structure_is_from": "the Materials Project"}], "energy_above_that_mixture_meV_per_atom": 62}, "structure": {"cell": {"a": 7.63, "c": 3.355}, "sites": [["Hf", "4g", 0.166, 0.666, 0], ["Zr", "2b", 0, 0, 0.5], ["Pt", "4h", 0.3685, 0.8685, 0.5]], "relaxed_in": "r²SCAN", "before_relaxation": {"source": "a calculated one from the Alexandria database", "space_group": "P4/mbm", "cell": {"a": 7.661, "c": 3.358}, "sites": [["Hf", "4g", 0.1662, 0.6662, 0], ["Zr", "2b", 0, 0, 0.5], ["Pt", "4h", 0.3687, 0.8687, 0.5]]}}, "notes_on_the_results": {"notes": ["No lower state came from starting with parallel or opposed spins."]}, "run_times": {"relaxation_and_ground_state": ["The learned potential PET-MAD, first guess at the structure, which DFT may not use (10 atoms): 13 s on 4 vCPUs (AMD EPYC).", "r²SCAN single point, 10 runs (10 atoms): from 10 s (63 k-points, spin-polarised) to 35 s (192 k-points, spin-polarised, light settings) on 4 vCPUs, summing to 3.6 min.", "r²SCAN single point, 6 runs (spin-polarised, light settings): from 13 s (10 atoms, 192 k-points) to 53 s (20 atoms, 96 k-points) on 16 vCPUs (AMD EPYC), summing to 2.4 min.", "r²SCAN relaxation (10 atoms, 192 k-points, 6 steps): 19 s on 4 vCPUs (AMD EPYC).", "r²SCAN single point with band energies (10 atoms, 216 k-points, bands at 138 k-points): 18 s on 16 vCPUs (AMD EPYC).", "r²SCAN single point with density of states (10 atoms, 108 k-points, 864-point k-mesh for the density of states): 17 s on 4 vCPUs (AMD EPYC).", "r²SCAN+SOC single point with density of states (10 atoms, 108 k-points, 864-point k-mesh for the density of states): 33 s on 16 vCPUs (AMD EPYC).", "Together these used 69 vCPU-minutes."]}}